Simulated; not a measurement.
{"formula": "BaNiGe3", "space_group": "I4mm", "property": "relaxed structure and formation energy", "method": {"name": "r²SCAN", "program": "dft", "known_error": "On alloys and other crystals with few anions or none in our tests, it missed measured formation enthalpies by 0.05 eV per atom and volumes by 1.5% on average. Its competing phases and elements may have used any of our builds. Put on one zero, their energies agreed within 0.13 meV per atom in nine of ten, but about one magnetic run in fifty ended in another state."}, "notes": ["A learned potential took the relaxation's first steps, and DFT finished it. No distortion of lower symmetry was looked for, except any that an order of spins or orbitals brings, so the crystal may be unstable against one.", "The hull is built from a list of measured and predicted phases of these elements, in the same method. Most of those were relaxed by a learned potential and then loosely by DFT, which in a few left the potential's cell as it was.", "In our tests the cohesive energies of 22 transition metals missed by 0.4 eV per atom on average, and a compound carries its elements' errors in proportion.", "The states at the Fermi level are averaged over about 0.1 eV.", "A label such as Ge1 counts that element's sites, in the structure's order.", "The formation energy is relative to bcc Ba, ferromagnetic fcc Ni and diamond Ge.", "Our list of phases has no other structure of this formula, so none was compared."], "structure": {"cell": {"a": 4.47, "c": 10.144}, "sites": [["Ba", "2a", 0, 0, 0], ["Ni", "2a", 0, 0, 0.3473], ["Ge", "2a", 0, 0, 0.5929], ["Ge", "4b", 0, 0.5, 0.2506]], "relaxed_in": "r²SCAN", "before_relaxation": {"source": "a calculated one, made by putting other elements into a structure from the Materials Project or the Crystallography Open Database and relaxing it with the learned potential PET-OMat", "space_group": "I4mm", "cell": {"a": 4.502, "c": 10.236}, "sites": [["Ba", "2a", 0, 0, 0], ["Ni", "2a", 0, 0, 0.347], ["Ge", "2a", 0, 0, 0.5892], ["Ge", "4b", 0, 0.5, 0.249]]}}, "values": {"formation_energy_eV_per_atom": -0.442, "energy_above_hull_meV_per_atom": 42, "cohesive_energy_eV_per_atom": 4.11, "band_gap_eV": 0.0, "states_at_fermi_level_per_eV_per_atom": 0.35, "unenhanced_sommerfeld_coefficient_mJ_per_K2_per_mol_of_atoms": 0.83, "density_g_per_cm3": 6.78, "volume_Å3_per_atom": 20.27, "magnetic_order": "none", "dimensions_of_bonding": 3, "is_polar": true, "nearest_neighbours_Å": {"Ni–Ge": 2.44, "Ba–Ge": 3.3}, "neighbours": {"Ba": "12 Ge (4 at 3.30 and 8 at 3.38 Å) and 5 Ni at 3.52 Å", "Ni": "5 Ge (4 at 2.44 and 1 at 2.49 Å) and 5 Ba at 3.52 Å", "Ge1": "1 Ni at 2.49 Å, 4 Ge at 2.75 Å and 4 Ba at 3.30 Å", "Ge2": "2 Ni at 2.44 Å (133° apart), 2 Ge at 2.75 Å and 4 Ba at 3.38 Å [4 more Ge at 3.16 Å]"}, "lowest_mixture_of_other_formulas": [{"formula": "BaGe2", "space_group": "Pnma", "share_of_atoms": 0.6, "formation_energy_eV_per_atom": -0.631, "structure_is_from": "the Materials Project"}, {"formula": "NiGe", "space_group": "Pnma", "share_of_atoms": 0.4, "formation_energy_eV_per_atom": -0.263, "structure_is_from": "the Materials Project"}], "energy_above_that_mixture_meV_per_atom": 42}, "notes_on_the_results": {"notes": ["The relaxed crystal is itself among the listed phases, one built by analogy with a form of BaPdGe₃.", "No lower state came from starting with parallel or opposed spins."]}, "run_times": {"relaxation_and_ground_state": ["The learned potential PET-OMat, first guess at the structure, which DFT may not use (5 atoms): 8 s on 4 vCPUs (AMD EPYC).", "r²SCAN single point, 11 runs: from 5 s (5 atoms, 75 k-points, spin-polarised) to 31 s (10 atoms, 196 k-points, spin-polarised, light settings) on 4 vCPUs, summing to 2.1 min.", "r²SCAN single point (10 atoms, 256 k-points, spin-polarised, light settings): 13 s on 16 vCPUs (AMD EPYC).", "r²SCAN relaxation (5 atoms, 400 k-points, 5 steps): 7 s on 4 vCPUs (AMD EPYC 9R45).", "r²SCAN single point with band energies (5 atoms, 512 k-points, bands at 199 k-points): 31 s on 4 vCPUs (Intel Xeon 6975P-C).", "Together these used 15 vCPU-minutes."]}}